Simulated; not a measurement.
{"reaction": "Te(NEt2)2 + NH3 → Te(NH2)(NEt2) + HNEt2", "what": "Exchange of NEt2 in bis(diethylamido)tellurium with NH3, in the gas", "ligands": {"NEt2": "diethylamido", "NH2": "amido"}, "about": "Each species is calculated as one uncharged molecule in vacuum, in its lowest form found, whatever its form in a real solid, liquid or vapour. Molecules are chosen to fill series, and some have never been made.", "series": ["Exchange of NEt2 in M(NEt2)2 with NH3, in the gas", "Exchange of X in TeX2 with NH3, in the gas"], "method": {"program": "The DFT code, in Gaussian basis sets, with all electrons and scalar relativity (X2C).", "structures": "Shapes, conformers and spins were searched with the learned potential OrbMol-v2. The lowest few of each spin were then relaxed in PBE0-D3(BJ), which also gave the harmonic vibrations. That used x2c-TZVPPall on C and H, and the energies' basis on other atoms.", "energies": "Single points on those structures, each with a search for lower electronic states, in x2c-TZVPPall (quadruple zeta from K on) with added diffuse functions, and with no counterpoise correction. Open shells are unrestricted, and so is a singlet where that lowers it. Each species has the spin that is lowest in ωB97M-V, which is the main method. ωB97M(2) is a double hybrid.", "CCSD(T)": "On restricted Hartree–Fock orbitals, in x2c-TZVPPall, plus MP2's change on going to x2c-QZVPPall with added diffuse functions. Hf to Hg instead have cc-pwCVTZ-PP and cc-pwCVQZ-PP, with core potentials. The valence is correlated, with any shells just under it, and the rest is frozen. It isn't extrapolated to a complete basis.", "thermal_terms": "An ideal gas at 1 bar, of rigid rotors with PBE0-D3(BJ)'s unscaled harmonic vibrations. The entropy of modes under about 100 cm⁻¹ is damped by Grimme's formula. Only one conformer counts, so entropies and free energies of floppy molecules are rough. All the methods share these terms, and the spin–orbit shift.", "charges_and_bond_orders": "Intrinsic charges and spin populations come from the DFT code's own form of intrinsic atomic orbitals, and bond orders are Wiberg–Mayer indices in similar orbitals.", "spin_orbit_coupling": "Its shift is that of self-consistent two-component PBE0, in a triple-zeta basis with spin–orbit core potentials on heavy atoms. A light degenerate radical has its first-order lowering instead, and a free F, Cl or Br atom has its hydride's shift plus that lowering (an atom's from the DFT code's built-in PBE atom)."}, "check_against_measurements": "This reaction counts as unchecked, as the check had too few cases like it. On 30 measured exchange enthalpies (nearly all the mean, per ligand, of replacing all of a centre's halides, methyls or hydrides with HF or water), ωB97M-V is off by a mean of 5 kJ/mol (11%), and passes the marks that were set beforehand.", "check_of_the_search": "Of 139 random reactions that were searched again, with 2.5 times the effort and other random starts, 0 of 263 species and 2 of 32 saddles came out over 4 kJ/mol lower. The largest fall in a barrier was 41 kJ/mol (13%). The reaction enthalpies moved by a mean of 0.1 kJ/mol (0.04%). That leaves out 1 whose repeat hadn't ended.", "products_less_reactants": {"enthalpy_at_298_K_kJ_per_mol": {"ωB97M-V": 5.9, "PBE0-D3(BJ)": 5.6, "r²SCAN-D4": 5.0, "ωB97M(2)": 9.1, "CCSD(T)": 12.4}, "agreement": "The 5 values agree on its sign. They span 7 kJ/mol, or 126% of ωB97M-V's.", "its_parts_kJ_per_mol": {"ωB97M-V electronic energy": 3.7, "spin–orbit shift": 0.1, "PBE0-D3(BJ) zero-point energy": 5.7, "heating to 298 K": -3.7}, "PBE0-D3(BJ)_entropy_at_298_K_J_per_mol_K": 40, "ωB97M-V_Gibbs_energy_at_1_bar_kJ_per_mol": {"298 K": -6, "500 K": -15, "700 K": -25}, "D3(BJ)_dispersion's_part_of_PBE0's_value_kJ_per_mol": 16.3}, "barrier": {"path": "One step, in the reactant's spin, in which one molecule of the co-reactant binds to the centre, and passes a hydrogen to the leaving ligand's donor atom. No other mechanism was searched, and one may be faster. Any complex of the two reactants isn't calculated here. Where a Lewis acid meets a base such as NH3 or H2O, the barrier from their complex can be higher by 100 kJ/mol or more.", "search": "It's the lowest found in 48 tries with the learned potential OrbMol-v2, refined in PBE0-D3(BJ). Only the potential's own saddle, which lies close by, was followed downhill to both sides.", "check_against_measurements": "This kind of step is unchecked, as the check had no such case. A check on 9 measured activation energies (of β-hydride elimination from alkyls of B, Al and Ga, and of the decay of SiH4, Si2H6 and GeH4) missed its marks, as only 5 gave a saddle in PBE0. With ωB97M-V added for such saddles, 9 of the same cases give one, and ωB97M-V is off by a mean of 10 kJ/mol (6.3%), and most on Si2H6, whose saddle lies under its products. Its changes between like molecules are 83% off, and too few are clear for a verdict.", "from_the_separate_reactants_to_the_saddle_without_tunnelling": {"enthalpy_at_298_K_kJ_per_mol": {"ωB97M-V": 76.9, "PBE0-D3(BJ)": 59.8, "r²SCAN-D4": 54.7, "ωB97M(2)": 77.2, "CCSD(T)": 75.9}, "agreement": "The 5 values agree on its sign. They span 22 kJ/mol, or 29% of ωB97M-V's.", "its_parts_kJ_per_mol": {"ωB97M-V electronic energy": 83.5, "spin–orbit shift": -0.4, "PBE0-D3(BJ) zero-point energy": -1.8, "heating to 298 K": -4.4}, "PBE0-D3(BJ)_entropy_at_298_K_J_per_mol_K": -155, "ωB97M-V_Gibbs_energy_at_1_bar_kJ_per_mol": {"298 K": 123, "500 K": 155, "700 K": 186}, "D3(BJ)_dispersion's_part_of_PBE0's_value_kJ_per_mol": -14.1}, "saddle_in_PBE0-D3(BJ)": {"imaginary_wavenumber_cm⁻¹": 845, "breaking": [{"bond": "N–H", "length_Å": 1.425, "order": 0.34}, {"bond": "Te–N", "length_Å": 2.184, "order": 0.64}], "forming": [{"bond": "N–H", "length_Å": 1.171, "order": 0.54}, {"bond": "Te–N", "length_Å": 2.396, "order": 0.4}], "moving_hydrogen's_intrinsic_charge_e": 0.29, "centre's_intrinsic_charge_e": 0.61, "atoms_Å": "Te 0.000 0.000 0.000; C 1.060 -2.729 1.879; C 2.120 -1.847 1.259; N 1.757 -0.432 1.223; C 2.916 0.403 0.911; C 2.687 1.874 1.177; H 0.130 -2.693 1.310; H 0.844 -2.423 2.904; H 1.410 -3.762 1.898; H 3.049 -1.931 1.835; H 2.352 -2.169 0.238; H 3.751 0.045 1.523; H 3.190 0.227 -0.135; H 2.429 2.049 2.222; H 3.597 2.431 0.952; H 1.881 2.269 0.557; C 0.768 0.837 -3.697; C 1.653 0.472 -2.512; N 1.121 -0.557 -1.644; C 0.935 -1.862 -2.244; C 2.222 -2.513 -2.729; H 0.608 -0.014 -4.361; H 1.224 1.635 -4.287; H -0.209 1.183 -3.350; H 2.646 0.181 -2.886; H 1.813 1.368 -1.906; H 0.467 -2.506 -1.495; H 0.227 -1.828 -3.088; H 2.022 -3.521 -3.101; H 2.955 -2.585 -1.921; H 2.680 -1.949 -3.544; N -0.263 0.401 2.348; H 1.059 -0.065 2.089; H -0.465 1.365 2.582; H -0.958 -0.179 2.801"}}, "rates": {"method": "Transition-state theory for this one path, with no tunnelling or recrossing, for a free precursor molecule in 100 Pa of the co-reactant. It's capped where the step or its reverse would outrun the collisions of hard spheres 5 Å across. Where the two bind by over about 90 kJ/mol, most of the precursor can be held as their complex, and reacts more slowly than this. It's the forward rate alone, in the high-pressure limit, so a small molecule at a reactor's pressure can be far slower, and a surface far faster. The rates aren't checked against measurements, and an error of 10 kJ/mol changes one 8-fold at 300 °C. The methods share their entropies, whose error can be tenfold too, and isn't in the spread.", "200 °C": {"log10_of_the_rate_per_s": {"ωB97M-V": -6.6, "PBE0-D3(BJ)": -4.8, "r²SCAN-D4": -4.2, "ωB97M(2)": -6.7, "CCSD(T)": -6.5}, "spread_across_methods_in_powers_of_ten": 2.5, "in_ωB97M-V": {"set_by": "the saddle", "ΔH_kJ_per_mol": 78, "log10_of_the_prefactor_of_exp(−ΔH/RT)_per_s": 1.9}}, "300 °C": {"log10_of_the_rate_per_s": {"ωB97M-V": -5.1, "PBE0-D3(BJ)": -3.5, "r²SCAN-D4": -3.1, "ωB97M(2)": -5.1, "CCSD(T)": -5.0}, "spread_across_methods_in_powers_of_ten": 2.0, "in_ωB97M-V": {"set_by": "the saddle", "ΔH_kJ_per_mol": 78, "log10_of_the_prefactor_of_exp(−ΔH/RT)_per_s": 2.1}}, "400 °C": {"log10_of_the_rate_per_s": {"ωB97M-V": -4.0, "PBE0-D3(BJ)": -2.6, "r²SCAN-D4": -2.2, "ωB97M(2)": -4.0, "CCSD(T)": -3.9}, "spread_across_methods_in_powers_of_ten": 1.7, "in_ωB97M-V": {"set_by": "the saddle", "ΔH_kJ_per_mol": 79, "log10_of_the_prefactor_of_exp(−ΔH/RT)_per_s": 2.2}}}, "species": [{"species": "Te(NEt2)2", "name": "bis(diethylamido)tellurium", "formula": "C8H20N2Te", "spin": "singlet", "starts_relaxed": {"by the learned potential": 68, "by DFT, until clearly higher": 2}, "in_PBE0-D3(BJ)": {"bonds_to_the_centre": [{"ligand": "NEt2", "count": 2, "distances_Å": {"Te–N": 2.021}, "bond_order": 0.9, "relaxed_force_constant_N_per_m": 229, "ligand's_intrinsic_charge_e": -0.28}], "angles_degrees": {"N–Te–N": [99]}, "centre's_charge_e": {"intrinsic": 0.57, "Bader": 0.88}, "dipole_moment_D": 1.24, "highest_filled_level_eV": -5.82, "orbital_gap_eV": 5.32, "zero_point_energy_kJ_per_mol": 728.3, "entropy_at_298_K_J_per_mol_K": 523, "strongest_harmonic_infrared_bands_[cm⁻¹,km/mol]": [[1398, 62], [2977, 114], [3041, 84], [3050, 59], [3128, 153]], "atoms_Å": "Te 0.000 0.000 0.000; C 0.473 -2.705 1.986; C 1.665 -1.881 1.551; N 1.377 -0.458 1.407; C 2.593 0.347 1.409; C 2.344 1.814 1.683; H -0.319 -2.702 1.236; H 0.056 -2.313 2.915; H 0.779 -3.740 2.151; H 2.443 -1.962 2.319; H 2.102 -2.299 0.631; H 3.226 -0.053 2.209; H 3.166 0.225 0.479; H 1.825 1.942 2.634; H 3.293 2.352 1.728; H 1.734 2.271 0.902; C 2.452 1.064 -2.221; C 1.370 0.113 -2.679; N 0.915 -0.785 -1.626; C 0.363 -2.038 -2.117; C -0.941 -1.924 -2.889; H 2.092 1.703 -1.412; H 2.763 1.710 -3.044; H 3.323 0.514 -1.862; H 0.549 0.684 -3.135; H 1.772 -0.523 -3.478; H 1.125 -2.505 -2.754; H 0.222 -2.703 -1.262; H -1.279 -2.906 -3.228; H -0.832 -1.287 -3.769; H -1.724 -1.500 -2.255"}}, {"species": "NH3", "name": "ammonia", "formula": "H3N", "smiles": "N", "spin": "singlet"}, {"species": "Te(NH2)(NEt2)", "name": "amido(diethylamido)tellurium", "formula": "C4H12N2Te", "spin": "singlet", "starts_relaxed": {"by the learned potential": 44, "by DFT, until clearly higher": 3}, "in_PBE0-D3(BJ)": {"bonds_to_the_centre": [{"ligand": "NH2", "count": 1, "distances_Å": {"Te–N": 2.017}, "bond_order": 0.9, "relaxed_force_constant_N_per_m": 236, "ligand's_intrinsic_charge_e": -0.31}, {"ligand": "NEt2", "count": 1, "distances_Å": {"Te–N": 2.006}, "bond_order": 0.9, "relaxed_force_constant_N_per_m": 258, "ligand's_intrinsic_charge_e": -0.28}], "angles_degrees": {"N–Te–N": [107]}, "centre's_charge_e": {"intrinsic": 0.6, "Bader": 0.91}, "dipole_moment_D": 2.03, "highest_filled_level_eV": -5.91, "orbital_gap_eV": 5.23, "zero_point_energy_kJ_per_mol": 432.1, "entropy_at_298_K_J_per_mol_K": 422, "strongest_harmonic_infrared_bands_[cm⁻¹,km/mol]": [[481, 124], [498, 86], [2975, 52], [3007, 54], [3126, 89]], "atoms_Å": "Te 0.000 0.000 0.000; N -0.452 1.841 0.689; H 0.299 2.512 0.621; H -0.840 1.846 1.621; C 0.175 -2.068 2.735; C 1.252 -1.024 2.533; N 1.495 -0.710 1.134; C 2.841 -0.238 0.854; C 3.213 1.109 1.455; H 0.069 -2.300 3.797; H 0.427 -2.986 2.201; H -0.791 -1.719 2.366; H 1.014 -0.129 3.126; H 2.197 -1.407 2.936; H 2.964 -0.199 -0.231; H 3.538 -1.002 1.223; H 3.097 1.110 2.540; H 2.585 1.902 1.046; H 4.253 1.354 1.230"}}, {"species": "HNEt2", "name": "diethylamine", "formula": "C4H11N", "smiles": "CCNCC", "spin": "singlet"}], "run_times": ["search over shapes, conformers and spins, with the learned potential OrbMol-v2, 4 runs (4 to 31 atoms): 11 to 628 s each on 4 vCPUs (AMD EPYC).", "PBE0-D3(BJ) relaxations and vibrations, in the DFT code (31 atoms): 390 s on 16 vCPUs (AMD EPYC).", "single points in four functionals, with PBE0's charges and bond orders, in the DFT code, 2 runs (31 to 35 atoms): 215 to 394 s each on 16 vCPUs (AMD EPYC, Intel Xeon).", "PBE0-D3(BJ) relaxations and vibrations, in the DFT code, 2 runs (4 to 16 atoms): 7 to 40 s each on 4 vCPUs (AMD EPYC).", "single points in four functionals, with PBE0's charges and bond orders, in the DFT code, 2 runs (4 to 16 atoms): 15 to 66 s each on 4 vCPUs (AMD EPYC).", "PBE0-D3(BJ) relaxations and vibrations, in the DFT code (19 atoms): 318 s on 8 vCPUs (AMD EPYC).", "single points in four functionals, with PBE0's charges and bond orders, in the DFT code (19 atoms): 160 s on 8 vCPUs (AMD EPYC).", "PBE0 single points without and with spin–orbit coupling, in the DFT code, 2 runs (19 to 31 atoms): 13 to 49 s each on 8 vCPUs (AMD EPYC).", "CCSD(T) in a triple-zeta basis, and MP2 in a quadruple-zeta one, in the DFT code, 2 runs (31 to 35 atoms): 59 to 64 s each on one H200.", "PBE0 single points without and with spin–orbit coupling, in the DFT code, 2 runs (4 to 16 atoms): 3 to 6 s each on 4 vCPUs (AMD EPYC).", "CCSD(T) in a triple-zeta basis, and MP2 in a quadruple-zeta one, in the DFT code (4 atoms): 3 s on 4 vCPUs (AMD EPYC).", "CCSD(T) in a triple-zeta basis, and MP2 in a quadruple-zeta one, in the DFT code, 2 runs (16 to 19 atoms): 30 to 407 s each on 16 vCPUs (AMD EPYC).", "search for the saddle point, with the learned potential OrbMol-v2 (35 atoms): 906 s on 4 vCPUs (AMD EPYC).", "PBE0-D3(BJ) saddle search and vibrations, in the DFT code (35 atoms): 360 s on 16 vCPUs (AMD EPYC).", "PBE0 single points without and with spin–orbit coupling, in the DFT code (35 atoms): 38 s on 16 vCPUs (AMD EPYC)."]}